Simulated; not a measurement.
{"title": "Selective deposition: binding and first reactions of HexSH [hexanethiol] on bare TiN(100)", "notation": "A star marks what is bound to the surface.", "series": [{"series": "Selective deposition: HexSH [hexanethiol] on each surface", "what_changes": "the surface"}, {"series": "Selective deposition: each inhibitor on bare TiN(100)", "what_changes": "the inhibitor"}], "method": {"slab": "The slab was cut from the bulk crystal, with 4 atomic layers. The lowest 2 are held at the bulk's places. For this record DFT relaxed all but the 52 held atoms of the slab's 104 (Ti₅₂N₅₂), in a periodic cell of 10.77 by 10.77 Å at 90° (1.16 nm²) that is 30 Å high.", "dft": "Plane-wave PAW DFT, with a cutoff of 510 eV (around which the plane waves fade out), a 3×3 mesh of k-points centred on Γ, Gaussian smearing of 0.2 eV and a dipole correction. Each gas is one molecule in a box, at the same cutoff. Structures were converged on r²SCAN+rVV10's own forces, to 0.03 eV/Å unless a doubt says otherwise, by our optimiser, in which a learned potential only chooses the next point. Each energy is then a single point with a search for lower electronic states, magnetic ones included. The values in optB88-vdW, rev-vdW-DF2 and RPBE are such single points on r²SCAN+rVV10's structures, and not those methods' own minima or saddles. RPBE has no dispersion term, so can put a state that dispersion binds, as it does a large adsorbed molecule, far too high.", "search_for_poses": "Poses of the whole molecule were proposed by the learned potential PET-MAD-S 1.6.0 and another learned potential, from 240 starts and by brief heating. DFT relaxed 7 of the lowest. The bound state is the lowest that stayed whole, of those and of the reactions' own starts, and a lower one may exist.", "search_for_reactions": "The sorts of reaction were chosen by rule, from the molecule's groups and the face's sites. Each was searched with the potential PET-MAD (PET-MAD-S 1.6, learned from r²SCAN without spin), with D3(BJ) added, from many docked starts at a few sites of each kind and from the lowest poses, by climbing from half-made bonds and by driving them. DFT followed the likeliest paths of the likeliest sorts, going by their tops and by how firmly their products are held. A product is its own path's, and a lower one may lie at another site. A saddle has a negative curvature in DFT, and was followed down on both sides. No barrier was searched for between the gas, the bound state and a path's own start. A lower path, or another reaction altogether, may exist.", "warnings": "The optimiser's points go through the program's interface for dynamics, which can warn of a trajectory's energy whenever the search jumps to an unrelated structure. A real change of electronic state at a given structure shows against its single point, and is then listed as a doubt.", "states": "All of these are r²SCAN+rVV10's, unless a key names another method. An atom's number is its place in the cell, and a bonded neighbour is any atom within about 1.3 times the sum of the covalent radii, which at a saddle can be a mere contact. Energies count from the surface before the step, with any arriving gas far away. An imaginary wavenumber is from DFT's curvature along a direction that the optimiser's model gave, so its size is a lower limit. Atoms' moments are Hirshfeld's. Where a molecule has no bound empty level, its LUMO is a state of its box. A d band's centre is taken from 10 eV below the Fermi level to 5 eV above. The dipole is the whole cell's, and is positive where its positive end is on top. Positions are those of the molecule and the atoms that hold it, with the vacuum along +z."}, "known_errors": ["This method's transition states missed our check against measurements: r²SCAN+rVV10 put 18 of 19, mostly of small molecules on silicon and metals, lower against the gas than experiments do, and was off by 0.38 eV on average (76% of their mean size, or 3.7 decades in a rate at 250 °C), and rev-vdW-DF2 by 0.30 eV (59%). A second check judged r²SCAN+rVV10's mean errors by pass marks that we fixed beforehand. Its measurements are mostly of small molecules, and its desorptions mostly of weakly bound ones, near 200 K. The 55 free-energy barriers to desorption from metals were 22% off, mostly too high, which passes, but is no better than guessing one value for all (rev-vdW-DF2 was 30% off, mostly too low, and misses). Without Au and Ag r²SCAN+rVV10's error is 32%, which would miss. The 31 on bare oxides and graphite were 18% off, which passes (rev-vdW-DF2 was 29% off, and misses). The 20 prefactors of desorption were 1.5 decades off, mostly too high, which only just passes, but is no better than guessing one value for all. The 16 free-energy barriers to a first reaction on metals were 26% off, mostly too low, which misses (rev-vdW-DF2 was 26% off, mostly too low, and misses). The 14 free-energy barriers to a layer's decomposition on metals were 51% off, mostly too high, which misses, and is no better than guessing one value for all (rev-vdW-DF2 was 50% off, and misses). The worst was four times too high, in a perfect layer that left its fragments no free site, and 3 more layers gave no value. The 10 chances that a precursor reacts at a collision were 4.2 decades off, too high in 8, which misses, and is no better than guessing one value for all (rev-vdW-DF2 was 4.0 decades off, too high in 8, and misses). About half of those references are our estimates from the dose that saturates a face, whereas the calculation is for its best site. The 12 chances that H₂ or CH₄ reacts at a collision with a metal were 1.6 decades off, too high in 12, which passes (rev-vdW-DF2 was 1.0 decades off, too high in 10, and passes). The 43 full layers' densities were 27% off, which misses. On metals the outcome was right for 42 of 43 molecules that react on heating, and 18 of 27 that leave whole, which misses. Another 5 of its slowest cases hadn't ended. No rate was checked for a precursor of Mo, Ru or Hf, on a native oxide, or for any precursor on a layer.", "In r²SCAN+rVV10, 39 bound states moved by 0.02 eV on average (1% of the binding), and by 0.2 eV at most. The tops of 34 fastest reactions moved by 0.11 eV (11% of the barrier): four were lower by 0.1 to 0.5 eV, and three were higher, the worst by 0.8 and 1.2 eV. Once a slower reaction's top fell by 0.5 eV, which made it the fastest. Both searches share their potentials and their rules for sites, so they can miss the same path.", "Outside the rates, energies are electronic ones, extrapolated to no smearing, with no zero-point, thermal or entropy terms and no spin–orbit coupling. They hold for this slab and coverage, and the slab's size wasn't varied for this case.", "The face is one ideal slab, without steps, defects or impurities other than any that its description names, and it carries one such molecule in each cell.", "These are calculated steps on ideal slabs, and no forecast of whether or where a film grows, even where the methods agree. A rule that we built on such steps called 22 of 50 published cases of selective deposition rightly (44%), where always saying “no selectivity” gets 25."], "doubts": ["Some of these results are doubtful; see the notes after them."], "binding": {"value": {"quantity": "adsorption energy, which is negative where it binds. With its sign turned it's the barrier to desorption, if none lies in the way of adsorption", "eV": {"r²SCAN+rVV10": -1.31, "optB88-vdW": -1.32, "rev-vdW-DF2": -1.12, "RPBE": 0.32}, "agreement": "The slab's 3 methods with dispersion agree on the sign, and span 0.20 eV, or 15% of r²SCAN+rVV10's value. RPBE, without dispersion, has the opposite sign to r²SCAN+rVV10."}, "relaxed_poses_above_the_lowest_in_r²SCAN+rVV10_eV": "0.00, 0.01, 0.07, 0.07, 0.08, 0.09, 0.21. These are the relaxations' own energies, before any search for a lower magnetic state.", "held_by": "1 bond between its S and the face's Ti", "shortest_distances_Å": {"its S to the face's Ti": 2.69}, "states": {"the surface alone": {"bonded_neighbours_Å": {"Ti79": "N66 2.00, N104 2.12, N101 2.12, N92 2.12, N102 2.12", "Ti85": "N72 2.00, N97 2.12, N98 2.12, N93 2.12, N99 2.12"}, "bader_charges_e": {"Ti79": 1.84, "Ti85": 1.84}, "work_function_eV": 2.79, "d_band_centres_from_the_fermi_level_eV": {"Ti79": 0.6, "Ti85": 0.6}, "dipole_e_Å": -0.14}, "the free molecule": {"bonded_neighbours_Å": {"S111": "H125 1.34, C110 1.82", "H115": "C106 1.10"}, "bader_charges_e": {"S111": 0.0, "H115": -0.03}, "homo_lumo_gap_eV": {"r²SCAN+rVV10": 5.42}}, "the bound molecule": {"bonded_neighbours_Å": {"Ti79": "N66 2.00, N92 2.12, N104 2.12, N102 2.12, N101 2.12", "Ti85": "N72 2.08, N99 2.12, N93 2.12, N98 2.13, N97 2.13, S111 2.69", "S111": "H125 1.35, C110 1.83, Ti85 2.69", "H115": "C106 1.10"}, "bader_charges_e": {"Ti79": 1.83, "Ti85": 1.85, "S111": -0.05, "H115": -0.06, "sum over the atoms from the gas": -0.07}, "work_function_eV": 2.27, "dipole_e_Å": 0.19}}, "vibrations": {"method": "r²SCAN+rVV10, harmonic, with imaginary wavenumbers written as negative", "moving_atoms": "C6H14S", "zero_point_energy_less_the_reactants_eV": 0.01, "wavenumbers_per_cm": [3081, 3076, 3051, 3046, 3027, 3017, 3004, 2995, 2981, 2980, 2970, 2948, 2937, 2653, 1496, 1489, 1480, 1474, 1466, 1463, 1459, 1388, 1378, 1375, 1342, 1325, 1324, 1294, 1270, 1251, 1222, 1199, 1138, 1081, 1069, 1059, 1046, 1019, 978, 905, 874, 841, 784, 743, 715, 710, 457, 427, 404, 280, 265, 229, 195, 179, 170, 141, 130, 110, 102, 74, 66, 42, 31]}, "positions_Å": "N66 -1.66 -2.48 10.24; N72 4.14 0.83 10.24; Ti79 -1.66 -2.49 12.24; Ti85 4.14 0.83 12.32; N92 0.41 -2.07 12.39; N93 2.06 0.41 12.38; N97 4.56 -1.25 12.39; N98 6.23 1.25 12.40; N99 3.72 2.91 12.38; N101 -3.73 -2.90 12.39; N102 -2.07 -0.41 12.38; N104 -1.24 -4.56 12.40; C105 -3.24 -1.23 15.65; C106 -1.81 -1.75 15.72; C107 -0.78 -0.64 15.81; C108 0.66 -1.13 15.85; C109 1.66 0.01 15.74; C110 3.09 -0.49 15.58; S111 4.16 0.88 15.01; H112 -3.96 -2.03 15.47; H113 -3.32 -0.50 14.84; H114 -3.51 -0.71 16.58; H115 -1.59 -2.36 14.83; H116 -1.70 -2.44 16.57; H117 -0.91 0.03 14.95; H118 -0.99 -0.02 16.69; H119 0.81 -1.83 15.02; H120 0.84 -1.70 16.77; H121 1.60 0.68 16.60; H122 1.41 0.61 14.85; H123 3.49 -0.87 16.53; H124 3.16 -1.29 14.84; H125 5.34 0.27 15.20"}, "reactions": [{"sort": "scission of its S–H bond on the face's metal atoms", "equation": "HexSH → C₆H₁₃S* + H*, by S–H scission, on the face's metal atoms", "reacting_bonds": {"where_the_path's_search_began": "with the molecule's H brought to a Ti atom bonded to five N, and its S to a Ti atom bonded to five N", "bonds_to_break": ["S111–H125"], "pairs_that_the_search_drew_together": ["H125–Ti84", "S111–Ti80"]}, "outcome": "One saddle was found on the path. The product has a lower form, which a learned potential found and DFT relaxed, and the way to it wasn't calculated. The reaction energy is that form's.", "doubts": ["Some of these results are doubtful; see the notes after them."], "values": [{"quantity": "barrier, from the bound molecule to the highest saddle", "eV": {"r²SCAN+rVV10": 0.57, "optB88-vdW": 0.61, "rev-vdW-DF2": 0.62, "RPBE": 0.79}, "agreement": "The slab's 3 methods with dispersion span 0.05 eV, or 9% of r²SCAN+rVV10's value."}, {"quantity": "energy of the highest saddle, from the reactants apart", "eV": {"r²SCAN+rVV10": -0.73, "optB88-vdW": -0.71, "rev-vdW-DF2": -0.5, "RPBE": 1.1}, "agreement": "The slab's 3 methods with dispersion agree on the sign, and span 0.23 eV, or 32% of r²SCAN+rVV10's value. RPBE, without dispersion, has the opposite sign to r²SCAN+rVV10."}, {"quantity": "reaction energy with all the products on the surface, from the reactants apart", "eV": {"r²SCAN+rVV10": -1.74, "optB88-vdW": -1.63, "rev-vdW-DF2": -1.33, "RPBE": 0.21}, "agreement": "The slab's 3 methods with dispersion agree on the sign, and span 0.41 eV, or 24% of r²SCAN+rVV10's value. RPBE, without dispersion, has the opposite sign to r²SCAN+rVV10."}], "states": [{"state": "the path's start", "is": "a minimum", "energy_eV": -1.27, "lengths_Å": {"S111–H125": 1.35, "H125–Ti84": 3.37, "S111–Ti80": 2.67}, "bonded_neighbours_Å": {"Ti80": "N67 2.08, N102 2.12, N92 2.13, N94 2.13, N93 2.13, S111 2.67", "Ti84": "N71 1.99, N96 2.11, N97 2.12, N92 2.12, N93 2.12", "S111": "H125 1.35, C110 1.84, Ti80 2.67", "H125": "S111 1.35"}, "bader_charges_e": {"Ti80": 1.85, "Ti84": 1.83, "S111": -0.06, "H125": -0.02, "sum over the atoms from the gas": -0.07}, "work_function_eV": 2.21, "dipole_e_Å": 0.22}, {"state": "the saddle", "is": "a saddle", "energy_eV": -0.73, "lengths_Å": {"S111–H125": 1.76, "H125–Ti84": 2.02, "S111–Ti80": 2.51}, "imaginary_wavenumber_per_cm": 1024, "bonded_neighbours_Å": {"Ti80": "N102 2.11, N94 2.12, N67 2.13, N92 2.14, N93 2.15, S111 2.51", "Ti84": "H125 2.02, N96 2.09, N71 2.09, N97 2.10, N92 2.15, N93 2.16", "S111": "C110 1.82, Ti80 2.51", "H125": "Ti84 2.02"}, "bader_charges_e": {"Ti80": 1.88, "Ti84": 1.83, "S111": -0.33, "H125": -0.21, "sum over the atoms from the gas": -0.58}, "moments_muB": {"cell": 0.63, "Ti80": -0.01, "Ti84": 0.25, "S111": 0.25, "H125": 0.14}, "work_function_eV": 2.87, "dipole_e_Å": -0.2}, {"state": "the path's end", "is": "a minimum", "energy_eV": -1.57, "lengths_Å": {"S111–H125": 3.59, "H125–Ti84": 1.75, "S111–Ti80": 2.41}, "bonded_neighbours_Å": {"Ti80": "N92 2.13, N93 2.13, N94 2.13, N102 2.14, N67 2.21, S111 2.41", "Ti84": "H125 1.75, N92 2.12, N96 2.12, N93 2.13, N97 2.13, N71 2.22", "S111": "C110 1.83, Ti80 2.41", "H125": "Ti84 1.75"}, "bader_charges_e": {"Ti80": 1.92, "Ti84": 1.92, "S111": -0.56, "H125": -0.51, "sum over the atoms from the gas": -1.11}, "work_function_eV": 3.4, "dipole_e_Å": -0.55}, {"state": "the settled product", "bonded_neighbours_Å": {"Ti80": "N67 2.10, N94 2.12, N102 2.13, N93 2.14, N92 2.14, S111 2.74", "Ti84": "H125 1.76, N93 2.11, N92 2.12, N97 2.14, N96 2.14, N71 2.23", "S111": "C110 1.84, Ti81 2.58, Ti80 2.74", "H125": "Ti84 1.76"}, "bader_charges_e": {"Ti80": 1.89, "Ti84": 1.92, "S111": -0.56, "H125": -0.52}, "work_function_eV": 3.29, "dipole_e_Å": -0.48}], "positions_Å": {"the saddle": "N67 0.00 0.00 10.25; N71 2.48 -1.66 10.27; Ti80 -0.02 0.00 12.38; Ti84 2.50 -1.68 12.36; N92 0.40 -2.10 12.33; N93 2.09 0.44 12.31; N94 -0.41 2.08 12.38; N96 2.90 -3.73 12.39; N97 4.56 -1.25 12.38; N102 -2.08 -0.41 12.37; C105 -6.23 0.67 15.56; C106 -4.73 0.81 15.78; C107 -3.98 -0.51 15.66; C108 -2.48 -0.37 15.83; C109 -1.70 -1.64 15.53; C110 -0.19 -1.53 15.67; S111 0.59 -0.13 14.81; H112 -6.73 1.64 15.51; H113 -6.71 0.09 16.36; H114 -6.45 0.11 14.64; H115 -4.54 1.24 16.77; H116 -4.32 1.51 15.05; H117 -4.39 -1.24 16.37; H118 -4.19 -0.96 14.66; H119 -2.26 -0.04 16.85; H120 -2.11 0.42 15.17; H121 -1.97 -1.96 14.51; H122 -2.05 -2.46 16.18; H123 0.08 -1.43 16.73; H124 0.29 -2.44 15.29; H125 1.92 -1.12 14.21", "the settled product": "N67 0.00 0.00 10.28; N71 2.48 -1.65 10.24; Ti80 -0.04 0.03 12.38; Ti81 -2.46 1.64 12.37; Ti84 2.46 -1.64 12.48; N92 0.39 -2.07 12.39; N93 2.06 0.43 12.38; N94 -0.38 2.12 12.27; N96 2.90 -3.74 12.36; N97 4.56 -1.24 12.36; N102 -2.10 -0.47 12.26; C105 -8.13 2.23 15.63; C106 -6.62 2.34 15.76; C107 -5.91 1.00 15.67; C108 -4.39 1.09 15.79; C109 -3.70 -0.22 15.49; C110 -2.17 -0.23 15.56; S111 -1.28 1.05 14.59; H112 -8.57 1.70 16.48; H113 -8.40 1.64 14.75; H114 -8.61 3.21 15.56; H115 -6.36 2.82 16.72; H116 -6.23 3.01 14.98; H117 -6.31 0.31 16.42; H118 -6.16 0.52 14.70; H119 -4.12 1.42 16.80; H120 -4.01 1.86 15.11; H121 -4.02 -0.55 14.48; H122 -4.07 -1.00 16.16; H123 -1.86 -0.08 16.60; H124 -1.79 -1.20 15.25; H125 2.52 -1.66 14.23"}, "notes_on_the_results": {"doubts": ["In the saddle the molecule comes within 2.7 Å of its periodic image, so the values are those of a crowded layer.", "The single point of the saddle has a force of 0.28 eV/Å, where the run that made its structure had 0.01. That run had no spin, and the single point has moments."]}}, {"sort": "scission of its S–H bond at the face's N", "equation": "HexSH → C₆H₁₃S* + H*, by S–H scission, with the H going to the face's N", "reacting_bonds": {"where_the_path's_search_began": "with the molecule's H brought to an N atom bonded to five Ti, and its S to a Ti atom bonded to five N", "bonds_to_form": ["H125–N93"], "bonds_to_break": ["S111–H125"], "pairs_that_the_search_drew_together": ["S111–Ti85"]}, "outcome": "One saddle was found on the path.", "values": [{"quantity": "barrier, from the bound molecule to the highest saddle", "eV": {"r²SCAN+rVV10": 0.26, "optB88-vdW": 0.32, "rev-vdW-DF2": 0.28, "RPBE": 0.31}, "agreement": "The slab's 3 methods with dispersion span 0.06 eV, or 23% of r²SCAN+rVV10's value."}, {"quantity": "energy of the highest saddle, from the reactants apart", "eV": {"r²SCAN+rVV10": -1.05, "optB88-vdW": -1.0, "rev-vdW-DF2": -0.84, "RPBE": 0.62}, "agreement": "The slab's 3 methods with dispersion agree on the sign, and span 0.21 eV, or 20% of r²SCAN+rVV10's value. RPBE, without dispersion, has the opposite sign to r²SCAN+rVV10."}, {"quantity": "reaction energy with all the products on the surface, from the reactants apart", "eV": {"r²SCAN+rVV10": -1.4, "optB88-vdW": -1.31, "rev-vdW-DF2": -1.12, "RPBE": 0.39}, "agreement": "The slab's 3 methods with dispersion agree on the sign, and span 0.28 eV, or 20% of r²SCAN+rVV10's value. RPBE, without dispersion, has the opposite sign to r²SCAN+rVV10."}], "states": [{"state": "the saddle", "is": "a saddle", "energy_eV": -1.05, "lengths_Å": {"H125–N93": 1.45, "S111–H125": 1.56, "S111–Ti85": 2.66}, "angles_deg": {"S111–H125–N93": 161}, "imaginary_wavenumber_per_cm": 849, "bonded_neighbours_Å": {"Ti85": "N98 2.06, N72 2.08, N97 2.12, N99 2.13, N93 2.21, S111 2.66", "N93": "Ti80 2.14, Ti86 2.16, Ti84 2.17, Ti59 2.19, Ti85 2.21", "S111": "H125 1.56, C110 1.83, Ti85 2.66", "H125": "S111 1.56"}, "bader_charges_e": {"Ti85": 1.86, "N93": -1.75, "S111": -0.42, "H125": 0.28, "sum over the atoms from the gas": -0.2}, "work_function_eV": 2.76, "dipole_e_Å": -0.14}, {"state": "the path's end", "is": "a minimum", "energy_eV": -1.4, "lengths_Å": {"H125–N93": 1.05, "S111–H125": 2.25, "S111–Ti85": 2.5}, "bonded_neighbours_Å": {"Ti85": "N98 2.00, N97 2.12, N99 2.14, N72 2.14, N93 2.32, S111 2.50", "N93": "H125 1.05, Ti80 2.16, Ti86 2.21, Ti84 2.23, Ti59 2.23, Ti85 2.32", "S111": "C110 1.83, Ti85 2.50", "H125": "N93 1.05"}, "bader_charges_e": {"Ti85": 1.89, "N93": -1.73, "S111": -0.59, "H125": 0.39, "sum over the atoms from the gas": -0.29}, "work_function_eV": 3.05, "dipole_e_Å": -0.33}]}, {"sort": "scission of its C–S bond", "equation": "HexSH → SH* + C₆H₁₃*", "reacting_bonds": {"where_the_path's_search_began": "over one Ti atom", "bonds_to_break": ["C110–S111"], "pairs_that_the_search_drew_together": ["C110–Ti79", "S111–Ti79"]}, "outcome": "One saddle was found on the path.", "doubts": ["Some of these results are doubtful; see the notes after them."], "values": [{"quantity": "barrier, from the bound molecule to the highest saddle", "eV": {"r²SCAN+rVV10": 0.96, "optB88-vdW": 1.0, "rev-vdW-DF2": 1.07, "RPBE": 0.95}, "agreement": "The slab's 3 methods with dispersion span 0.11 eV, or 11% of r²SCAN+rVV10's value."}, {"quantity": "energy of the highest saddle, from the reactants apart", "eV": {"r²SCAN+rVV10": -0.35, "optB88-vdW": -0.32, "rev-vdW-DF2": -0.05, "RPBE": 1.26}, "agreement": "The slab's 3 methods with dispersion agree on the sign, and span 0.30 eV, or 86% of r²SCAN+rVV10's value. RPBE, without dispersion, has the opposite sign to r²SCAN+rVV10."}, {"quantity": "reaction energy with all the products on the surface, from the reactants apart", "eV": {"r²SCAN+rVV10": -2.04, "optB88-vdW": -1.86, "rev-vdW-DF2": -1.52, "RPBE": -0.04}, "agreement": "The slab's 3 methods with dispersion agree on the sign, and span 0.52 eV, or 25% of r²SCAN+rVV10's value. RPBE, without dispersion, has the same sign as r²SCAN+rVV10."}], "states": [{"state": "the saddle", "is": "a saddle", "energy_eV": -0.35, "lengths_Å": {"C110–S111": 2.6, "C110–Ti79": 4.32, "S111–Ti79": 2.47}, "imaginary_wavenumber_per_cm": 209, "bonded_neighbours_Å": {"Ti79": "N102 2.12, N104 2.12, N92 2.13, N101 2.15, N66 2.17, S111 2.47", "C110": "H124 1.08, H123 1.08, C109 1.48", "S111": "H125 1.34, Ti79 2.47"}, "bader_charges_e": {"Ti79": 1.9, "C110": -0.04, "S111": -0.43, "sum over the atoms from the gas": -0.54}, "moments_muB": {"cell": 0.8, "Ti79": 0.09, "C110": 0.49, "S111": 0.05}, "work_function_eV": 3.08, "dipole_e_Å": -0.34}, {"state": "the path's end", "is": "a minimum", "energy_eV": -2.04, "lengths_Å": {"C110–S111": 4.3, "C110–Ti79": 4.81, "S111–Ti79": 2.44}, "bonded_neighbours_Å": {"Ti79": "N102 2.12, N104 2.12, N101 2.13, N92 2.14, N66 2.21, S111 2.44", "C110": "H123 1.10, H124 1.10, C109 1.53, Ti84 2.16", "S111": "H125 1.35, Ti79 2.44"}, "bader_charges_e": {"Ti79": 1.93, "C110": -0.37, "S111": -0.54, "sum over the atoms from the gas": -1.14}, "work_function_eV": 3.51, "dipole_e_Å": -0.62, "other_bonds_since_the_reactants": "Ti84–C110 formed"}], "notes_on_the_results": {"doubts": ["In the saddle the molecule comes within 2.3 Å of its periodic image, so the values are those of a crowded layer."]}}], "other_sorts_that_were_searched": [{"sort": "scission of one of its C–H bonds on the face's metal atoms", "equation": "HexSH → C₆H₁₃S* + H*, by C–H scission, on the face's metal atoms", "outcome": "The potential ranked it behind those above, so DFT didn't follow it."}, {"sort": "scission of one of its C–H bonds at the face's N", "equation": "HexSH → C₆H₁₃S* + H*, by C–H scission, with the H going to the face's N", "outcome": "The potential ranked it behind those above, so DFT didn't follow it."}], "rates": {"about": "Rates are by transition-state theory, from each named method's energies on r²SCAN+rVV10's structures, with a value for each temperature. The spread is the range of the methods' logarithms. rev-vdW-DF2 and optB88-vdW are close kin, so their agreement shows little. Gases are ideal, with their translation, rigid rotation, symmetry number and spin. Calculated vibrations are r²SCAN+rVV10's harmonic ones, of the whole molecule and of the surface's light atoms that it engages. A small imaginary one counts as real, and any under 50 cm⁻¹ is raised to that. Estimated vibrations come from a rule of ours, which turns a gas's rigid motions into soft vibrations and is fitted to calculated ones, so their prefactors are only typical ones. On 919 calculated states, most of them outside that fit, it misses the free energy's thermal part by 12% on average (about 13-fold in a rate at 280 °C), and by far more with bulky ligands, so it's shifted to match a like calculated state where there is one. Every site is taken to cover 0.2 nm², to match the calculated one, to ignore its neighbours and to trap each molecule that strikes it while it's empty. Desorption follows from that by detailed balance. “At once” marks a constant over kT/h, about 10¹³ s⁻¹, where this theory fails and no spread is given. A reaction's rate is how fast an unreacted site is converted for good, if that were its only reaction. A product can fall back until its by-product leaves, or until a further step uses it up, which is assumed to take a second. Only the time that a site spends unreacted is counted, so a rate can exceed that step's. An H atom that splits off an arriving molecule on a metal is assumed not to return. The rate includes the wait for a molecule, so it can't exceed the collisions, and methods that all reach that limit may still differ on the barrier. Tunnelling, other conformers and a weakly bound molecule's free gliding are left out, so the spread isn't the whole error. These are single steps on an ideal face, and not rates of growth.", "celsius": [150, 250, 350, 450], "gas_pressure_Pa": 10, "log10_collisions_with_a_site_per_second": [4.4, 4.3, 4.3, 4.3], "the_whole_molecule": {"vibrations": "calculated", "entropy_of_adsorption_J_per_mol_K_at_250_C_and_1_bar": -199, "desorption": {"log10_prefactor_per_second_at_250_C": 18.5, "arrhenius_activation_energy_eV_at_250_C": {"r²SCAN+rVV10": 1.22, "rev-vdW-DF2": 1.04, "optB88-vdW": 1.24}, "log10_rate_constant_per_second": {"r²SCAN+rVV10": [3.9, 6.7, 8.6, 9.9], "rev-vdW-DF2": [6.1, 8.5, 10.1, 11.2], "optB88-vdW": [3.8, 6.6, 8.5, 9.8], "spread": [2.3, 1.9, 1.6, 1.4]}}, "log10_share_of_sites_taken_if_it_did_not_react": {"r²SCAN+rVV10": [-0.1, -2.4, -4.3, -5.7], "rev-vdW-DF2": [-1.8, -4.2, -5.8, -7.0], "optB88-vdW": [-0.1, -2.3, -4.2, -5.6], "spread": [1.7, 1.9, 1.6, 1.4]}}, "reactions": [{"equation": "HexSH → C₆H₁₃S* + H*, by S–H scission, on the face's metal atoms", "note": "By r²SCAN+rVV10 at 250 °C its H could return within a second, so its rate holds only if that H is carried off.", "vibrations": "calculated and estimated", "over_its_transition_state_from_the_bound_molecule": {"log10_prefactor_per_second_at_250_C": 12.8, "arrhenius_activation_energy_eV_at_250_C": {"r²SCAN+rVV10": 0.47, "rev-vdW-DF2": 0.52, "optB88-vdW": 0.51}, "log10_rate_constant_per_second": {"r²SCAN+rVV10": [7.1, 8.2, 9.0, 9.5], "rev-vdW-DF2": [6.6, 7.7, 8.5, 9.1], "optB88-vdW": [6.7, 7.9, 8.6, 9.2], "spread": [0.5, 0.5, 0.5, 0.4]}}, "log10_reverse_rate_constant_per_second": {"r²SCAN+rVV10": [1.9, 4.1, 5.6, 6.6], "rev-vdW-DF2": [3.9, 5.7, 6.9, 7.8], "optB88-vdW": [2.9, 4.9, 6.3, 7.2], "spread": [2.0, 1.6, 1.3, 1.2]}, "log10_chance_that_a_colliding_molecule_reacts_before_it_leaves": {"r²SCAN+rVV10": [0.0, 0.0, -0.2, -0.6], "rev-vdW-DF2": [-0.1, -0.9, -1.6, -2.1], "optB88-vdW": [0.0, 0.0, -0.2, -0.7], "spread": [0.1, 0.9, 1.4, 1.5]}}, {"equation": "HexSH → C₆H₁₃S* + H*, by S–H scission, with the H going to the face's N", "note": "By r²SCAN+rVV10 at 150 °C its product mostly falls back, so its rate rests on the assumed further step, and would be higher if that is quicker.", "vibrations": "calculated", "over_its_transition_state_from_the_bound_molecule": {"log10_prefactor_per_second_at_250_C": 12.8, "log10_rate_constant_per_second": {"r²SCAN+rVV10": [10.9, 11.2, 11.5, 11.7], "rev-vdW-DF2": [10.7, 11.1, 11.3, 11.6], "optB88-vdW": [10.1, 10.6, 11.0, 11.2], "spread": [0.8, 0.6, 0.5, 0.5]}}}, {"equation": "HexSH → SH* + C₆H₁₃*", "note": "By r²SCAN+rVV10 at 450 °C its product mostly falls back, so its rate rests on the assumed further step, and would be higher if that is quicker, as when its parts move apart on the metal or one of them desorbs.", "vibrations": "calculated and estimated", "over_its_transition_state_from_the_bound_molecule": {"log10_prefactor_per_second_at_250_C": 12.8, "log10_rate_constant_per_second": {"r²SCAN+rVV10": [1.9, 4.0, 5.4, 6.4], "rev-vdW-DF2": [0.6, 2.9, 4.5, 5.6], "optB88-vdW": [1.5, 3.6, 5.1, 6.2], "spread": [1.3, 1.1, 0.9, 0.8]}}}]}, "notes_on_the_results": {"doubts": ["The bound molecule comes within 2.3 Å of its periodic image, so its energy includes that contact."]}, "run_times": ["placing of the adsorbate's starts, by geometry alone: 6 s on 4 vCPUs (Intel Xeon).", "relaxations with a learned potential, and not DFT, 2 runs (125 atoms): 3 to 33 s each on one shared H100.", "anneals by molecular dynamics, and relaxations with a learned potential, and not DFT, 4 runs (125 atoms): 39 to 96 s each on one shared H100.", "search for poses with the learned potential PET-MAD-S 1.6.0 and D3 (125 atoms): 955 s on 16 vCPUs (Intel Xeon).", "r²SCAN+rVV10 relaxation, with the learned potential PET-MAD choosing the steps, 10 runs (104 to 125 atoms): 138 to 693 s each on 16 vCPUs (AMD EPYC).", "r²SCAN+rVV10 single point, with a search for lower electronic states, 14 runs (104 to 125 atoms): 693 to 1,757 s each on 16 vCPUs (AMD EPYC, Intel Xeon).", "r²SCAN+rVV10 relaxation of a molecule in the DFT code, with the learned potential PET-MAD choosing the steps (21 atoms): 25 s on 8 vCPUs (AMD EPYC).", "r²SCAN+rVV10 single point of a molecule in the DFT code, with a search for lower electronic states (21 atoms): 30 s on 8 vCPUs (AMD EPYC).", "search for the step's paths with the learned potential PET-MAD and D3(BJ), 5 runs (125 atoms): 1,668 to 3,527 s each on 16 vCPUs (AMD EPYC, Intel Xeon).", "search for the step's paths with the learned potential PET-MAD and D3(BJ), 2 runs (125 atoms): 1,873 to 2,581 s each on 32 vCPUs (AMD EPYC).", "r²SCAN+rVV10 search for saddles and their ends in the DFT code, with the learned potential PET-MAD choosing the steps, 3 runs (125 atoms): 2,789 to 6,039 s each on 16 vCPUs (AMD EPYC).", "rev-vdW-DF2 single point of a molecule in the DFT code, with a search for lower electronic states (21 atoms): 24 s on 8 vCPUs (AMD EPYC).", "optB88-vdW single point of a molecule in the DFT code, with a search for lower electronic states (21 atoms): 24 s on 8 vCPUs (AMD EPYC).", "RPBE single point of a molecule in the DFT code, with a search for lower electronic states (21 atoms): 14 s on 8 vCPUs (AMD EPYC).", "rev-vdW-DF2 single point, with a search for lower electronic states, 3 runs (104 to 125 atoms): 368 to 579 s each on 16 vCPUs (AMD EPYC).", "optB88-vdW single point, with a search for lower electronic states, 3 runs (104 to 125 atoms): 444 to 709 s each on 16 vCPUs (AMD EPYC).", "RPBE single point, with a search for lower electronic states, 3 runs (104 to 125 atoms): 371 to 591 s each on 16 vCPUs (AMD EPYC).", "rev-vdW-DF2 single points on 3 structures in the DFT code, with a search for lower electronic states (125 atoms): 1,669 s on 16 vCPUs (AMD EPYC).", "optB88-vdW single points on 3 structures in the DFT code, with a search for lower electronic states (125 atoms): 1,938 s on 16 vCPUs (AMD EPYC).", "RPBE single points on 3 structures in the DFT code, with a search for lower electronic states (125 atoms): 1,809 s on 16 vCPUs (AMD EPYC).", "rev-vdW-DF2 single points on 3 structures in the DFT code, with a search for lower electronic states, 2 runs (125 atoms): 822 to 1,065 s each on 32 vCPUs (AMD EPYC, Intel Xeon).", "optB88-vdW single points on 3 structures in the DFT code, with a search for lower electronic states, 2 runs (125 atoms): 1,245 to 1,368 s each on 32 vCPUs (AMD EPYC).", "RPBE single points on 3 structures in the DFT code, with a search for lower electronic states, 2 runs (125 atoms): 949 to 1,120 s each on 32 vCPUs (AMD EPYC).", "r²SCAN+rVV10 search for saddles and their ends in the DFT code, with the learned potential PET-MAD choosing the steps (125 atoms): 20,695 s on 32 vCPUs (AMD EPYC).", "r²SCAN+rVV10 single point, with a search for lower electronic states, 3 runs (125 atoms): 461 to 621 s each on 32 vCPUs (AMD EPYC).", "r²SCAN+rVV10 force constants by finite differences in the DFT code, 7 runs (104 to 125 atoms): 599 to 5,687 s each on 16 vCPUs (AMD EPYC).", "r²SCAN+rVV10 force constants by finite differences in the DFT code (21 atoms): 573 s on 8 vCPUs (AMD EPYC)."]}